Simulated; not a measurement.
{"formula": "VNiPd6", "space_group": "P4/mmm", "property": "magnetic moments under pressure", "method": {"name": "r²SCAN, from cells of slightly less and more volume with the shape and atoms relaxed, at 0 K", "program": "dft", "known_error": "In our tests of r²SCAN on three strongly magnetic metals, the net moment's fall with pressure was within 12% of the measured one in two of them, but three times too small in YFe₂, and in 29 crystals whose d ln m/d ln V was 1 or more, another meta-GGA found no magnetic order in half, and typically differed by a factor of two in the rest."}, "notes": ["The remaining notes are on the crystal's structure and ground state.", "r²SCAN can give a metal moments that are too large, or that the real one lacks, and can choose the wrong order."], "structure": {"cell": {"a": 5.455, "c": 3.848}, "sites": [["V", "1a", 0, 0, 0], ["Ni", "1c", 0.5, 0.5, 0], ["Pd", "2f", 0, 0.5, 0], ["Pd", "4k", 0.2478, 0.2478, 0.5]], "relaxed_in": "r²SCAN", "starting_structure": "a calculated one from the Alexandria database"}, "values": {"log_moment_slope_with_log_volume": 1.48, "hydrostatic_bulk_modulus_GPa": 181}, "ground_state": {"method": "r²SCAN", "program": "dft", "energy_above_hull_meV_per_atom": 29, "magnetic_order": "antiferromagnetic"}, "notes_on_the_results": {"notes": ["With 2% less and more volume (steps of 0.02 in ln V), and the shape and atoms relaxed, in the same magnetic order, the pressure changes by +3.81 and −3.43 GPa, which is a bulk modulus of 181 GPa. Each 1% of volume changes a by 0.34% and c by 0.33%.", "The integral of the spin density's size, which is 0.42 μB per atom, changes by −3.01% when squeezed and by +2.91% when stretched, so d ln m/d ln V is 1.48."]}, "run_times": {"this_property": ["r²SCAN relaxation in a fixed cell, 7 runs (16 atoms, 392 k-points, spin-polarised): from 19 s (1 step) to 1.7 min (3 steps) on 16 vCPUs, summing to 5.4 min."]}}